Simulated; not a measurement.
{"formula": "LaScO3", "space_group": "R-3c", "property": "point defect", "of": {"defect": "La vacancy"}, "method": {"name": "r²SCAN supercell at one k-point, searched from several starting structures in PBEsol, corrected for its size, and set against HSE06's band edges", "program": "VASP 6.6.1, with our DFT code for the band edges and the permittivity, and pydefect 0.10.1 for the correction"}, "notes": ["Charges from +1 to −3 were calculated, in a supercell of 60 atoms whose images lie 9.8 Å apart. There, at one mean-value k-point, away from Γ, VASP relaxed 13 defect structures with PBEsol, and then, with r²SCAN, the best at each charge that the defect held. A relaxation stops, often at its first step in the second functional, once it is predicted to gain under 4 meV more in the first or 8 meV in the second, and that gain is counted. One that runs out of steps may have up to 50 meV left. The size correction (after Kumagai and Oba) uses a static permittivity taken as 33 to over 200 by axis. In our DFT code's perturbation theory with r²SCAN a polar vibration is imaginary, at 39i cm⁻¹, so the crystal has no static permittivity of its own, and that vibration is taken as real and very soft.", "Only the nearest neighbours are listed, so longer bonds may be left out.", "The remaining notes are on the crystal's structure and ground state.", "The gap in r²SCAN is typically 20 to 30% too narrow, by our tests."], "caution": "Some of these results are doubtful; see the notes after them.", "values": {"stable_charges": null, "transition_levels": null, "formation_energy_with_fermi_level_at_valence_band_top_eV": null, "formation_energy_with_fermi_level_in_mid_gap_eV": null}, "structure": {"cell": {"a": 5.765, "c": 13.853}, "sites": [["La", "6a", 0, 0, 0.25], ["Sc", "6b", 0, 0, 0], ["O", "18e", 0.41, 0, 0.25]], "relaxed_in": "r²SCAN", "starting_structure": "a calculated one from the Open Quantum Materials Database"}, "ground_state": {"method": "r²SCAN", "program": "our DFT code", "energy_above_hull_meV_per_atom": 22, "magnetic_order": "none"}, "notes_on_the_results": {"notes": ["By its imaginary polar vibration the perfect crystal would distort at 0 K, and these numbers are for the undistorted form.", "The band edges are HSE06's, by our DFT code, 5.8 eV apart. Aligned by the mean electrostatic potential, HSE06's valence-band top lies 0.69 eV below r²SCAN's, and its conduction-band bottom 0.47 eV above r²SCAN's, whose gap is 4.64 eV with the supercell's settings. Unless it is said below, a deep level stays put while those edges move, so its depth changes by that edge's shift.", "The defect's levels aren't settled, since at a charge of −1, −2 and −3 the whole cell rearranged. Started from the same rearrangement, the perfect supercell falls by 0.38 eV in PBEsol, so at the search's rough settings the crystal itself isn't stable.", "The study goes on without counting those runs of the defect, so none of the numbers below is settled. Started from the distortion around one of the defect's states, the perfect supercell falls by 0.58 eV in PBEsol, and each state's energy may hold a gain of that kind. As the Fermi level rises through the gap, the defect's charge goes from 0 to −3. (0/−3) isn't settled: at a charge of −1, a state that holds its hole may be missing. The charge of 0 may not be stable at all, since the state at a charge of −1 may lie lower.", "At a charge of −3, its 3 nearest O (at first 2.36 Å away) move about 0.2 Å outwards. At a charge of 0, with one unpaired electron and 68% of the atoms' spin on one O, one O atom nearby moves 2.7 Å, into the empty site, and then has 1 O at 1.35 Å.", "Formation energy, not settled: −1.13 eV with the Fermi level in mid-gap (4.95 eV at the valence-band top and −9.84 eV at the conduction-band bottom), under the conditions of growth that favour the defect most, with a chemical potential, counted from the element at 0 K, of −7.76 eV for La, in equilibrium with O₂ gas at 1000 K and 1 bar and solid Sc₂O₃ from the Materials Project. Under the conditions that favour it least, it costs 7.76 eV more. Where the energy is below zero, the defect would form until it had moved the Fermi level.", "At a charge of −1, −2 and −3 at least one starting structure didn't settle, or rearranged the whole cell, and is left out. At a charge of −1 or above, the vacancy's holes can bond the anions around it in many ways. So further starting structures brought those anions together, or moved one towards the empty site. The most promising new structures, if any, were also relaxed in r²SCAN, and count where it finds them clearly lower. A still lower one isn't ruled out. Much of the conduction-band bottom lies on La, whose 4f levels r²SCAN misplaces, so the defect's levels are less sure than usual. Not every starting structure settled in the search for a distortion that traps a hole at a charge of −3, so a lower state at a charge of −2 may have been missed.", "These further numbers aren't settled. States at a charge of −2 and −3 aren't counted, since the whole cell rearranged. If they are counted, then by r²SCAN's own states, at +1, 0, −1, −2 and −3, (−1/−2) lies 1.36 eV inside the valence band, (0/−2) lies 0.71 eV above the valence-band top and (−2/−3) lies 0.89 eV above the valence-band top. A rearranged cell's energy may include the 0.38 eV that the perfect supercell gains too. The formation energy in mid-gap is then −1.46 eV, under the conditions of growth that favour the defect most. At a charge of −2 the search for a trapped hole found one that is bound by 1.41 eV, but without the hole that structure relaxes in PBEsol to 0.49 eV below the counted one at −3. The distortion that traps the hole costs 0.96 eV, so that its light would peak at 3.44 eV.", "The remaining notes are on the crystal's structure and ground state.", "The crystal lies 22 meV per atom above another structure of this formula, a measured one (COD 1532823) in space group Pnma."], "on_the_method": {"known_error": "This sort of defect wasn't checked systematically, but donors' levels deeper than 0.1 eV were 0.4 eV from measured ones on average, and anion vacancies' 0.6 eV; formation energies were 0.5 eV off for Schottky and Frenkel pairs, nearly all in halides, and a like calculation of neutral oxygen vacancies was 0.8 eV off."}}, "run_times": {"this_property": ["Our DFT code, r²SCAN single point (10 atoms, 4×4×4 k-mesh): 7 s on 4 vCPUs (AMD EPYC).", "Our DFT code, HSE06 single point with band energies (10 atoms, 50 k-points, bands at 3 k-points): 33 s on 16 vCPUs (AMD EPYC).", "Our DFT code, r²SCAN single point with band energies (10 atoms, 5×5×5 k-mesh, bands at 4 k-points): 7 s on 4 vCPUs (AMD EPYC).", "Our DFT code, r²SCAN DFPT Γ-point phonons, permittivity and Born charges with their ground state (10 atoms, 4×4×4 k-mesh, further k-points of its own for the field's response): 15 s on 16 vCPUs (AMD EPYC).", "pydefect, finite-size charge corrections, 23 runs: 2 to 5 s each on 4 vCPUs, summing to 58 s.", "Its runs, timed or not, include those on the perfect crystal, and any on an element, but not those behind its hull of competing phases."]}}